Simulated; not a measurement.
{"formula": "Ca3Ag3Ga8", "space_group": "Immm", "property": "orbital make-up of the electronic states", "method": {"name": "r²SCAN, with Löwdin's projections of the states", "program": "our DFT code", "known_error": "In our tests on 61 crystals, our DFT code and VASP agreed within 0.05 eV on a centre and 1 point on a share nine times in ten, but another choice of orbitals often changes a share by 10 to 60% of itself, and typically moves a centre by 0.1 eV, or by 0.3 for an early metal's d and 0.7 for a metal's p."}, "notes": ["Our DFT code projects the states on free atoms' orbitals, made orthogonal by Löwdin's method, and our own script averages over energy, so counts and shares are approximate.", "A shell's centre is the mean energy of the middle 80% of its filled states, over all its element's atoms, and its marks are the means around their 10% and 90% points. Its count includes its share of the bonds, so a formally empty shell has one too.", "Energies are from the Fermi level, and states are counted down to −12 eV, or −17 for Ga 4s and Ga 4p. A shell may have gaps between its marks, so its centre is a mean and needn't be a level. Weight in a distant band can pull a mark far out, and the centre too.", "Densities of states are of both spins, and are converged to about 5%, except beside narrow peaks and in dips. Those at the Fermi level are averaged over about 0.1 eV, so beside a steep edge they take in its tail.", "The rest of the states lies in shells that aren't named, such as most elements' outer s, or in no orbital, as between the atoms. Most metals' empty p shells aren't projected on, so their neighbours' counts and shares take in part of that weight.", "The empty d shell of Ca is projected on for the shares, and not for the counts.", "The d shell of Ca is wide enough to take in part of the neighbours' states, so its weight at the Fermi level can be too high."], "values": {"filled_shells": {"Ag 4d": {"electrons_per_atom": 9.8, "centre_eV": -5.21, "lower_mark_eV": -6.1, "upper_mark_eV": -4.1}, "Ga 4s": {"electrons_per_atom": 1.2, "centre_eV": -6.6, "lower_mark_eV": -9.6, "upper_mark_eV": -2.2}, "Ga 4p": {"electrons_per_atom": 2.5, "centre_eV": -3.07, "lower_mark_eV": -7.6, "upper_mark_eV": -0.6}}, "states_at_the_fermi_level_per_eV_per_atom": 0.26, "mean_states_per_eV_per_atom_in_ranges_from_the_fermi_level": {"−1.5 to 0 eV": 0.38, "−0.3 to 0 eV": 0.29, "0 to 0.3 eV": 0.24, "0 to 1.5 eV": 0.26}, "shares_at_the_fermi_level_percent": {"Ga 4p": 54, "Ca 3d": 22, "Ga 4s": 9, "Ag 4d": 4, "the rest": 11}, "states_at_the_fermi_level_per_eV_per_atom_of_its_element": {"Ca 3d": 0.27, "Ag 4d": 0.047, "Ga 4s": 0.039, "Ga 4p": 0.24}}, "structure": {"cell": {"a": 4.29, "b": 9.872, "c": 12.791}, "sites": [["Ca", "2a", 0, 0, 0], ["Ca", "4i", 0, 0, 0.3043], ["Ag", "2d", 0.5, 0, 0.5], ["Ag", "4h", 0, 0.2004, 0.5], ["Ga", "8l", 0, 0.2771, 0.1407], ["Ga", "8l", 0, 0.37, 0.3371]], "relaxed_in": "r²SCAN", "starting_structure": "a calculated one, made by putting other elements into a structure from the Materials Project or the Crystallography Open Database and relaxing it with the learned potential PET-OMat"}, "ground_state": {"method": "r²SCAN", "program": "our DFT code", "energy_above_hull_meV_per_atom": 0, "magnetic_order": "none"}, "notes_on_the_results": {"notes": ["Within 1.5 eV of the Fermi level the density of states, per eV and atom and averaged over about 0.1 eV, is highest (0.51) at −1.20 eV. Within 1.5 eV of the Fermi level it is lowest (0.19) at +0.80 eV."]}, "run_times": {"this_property": ["Our DFT code, r²SCAN single point with density of states, 2 runs (14 atoms, 9×9×9 k-mesh, 17×17×17 k-mesh for the density of states): 2.1 to 2.2 min each on 16 vCPUs (AMD EPYC).", "Of these, the runs added for the analysis of the shells (methods run: r²SCAN) used 35 vCPU-minutes.", "Of these, the runs added for the analysis of the Fermi level (methods run: r²SCAN) used 33 vCPU-minutes.", "A calculation may also rest on runs that weren't added for it."]}}